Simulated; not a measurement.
{"guest": "Pd", "face": "θ-CuAl₂(001)", "about": "Pd in place of Al, from the face inwards. That bears on whether it gathers at the face of a growing film of CuAl2, or is buried in it. The face was cut from the crystal with a = 6.04, c = 4.87 Å, with Al outermost.", "method": "Plane-wave PAW DFT in VASP 6.6.1, with its usual datasets at 450 eV. rev-vdW-DF2 made the structures, from the proposals of the learned potential PET-MAD. RPBE, BEEF-vdW and r²SCAN+rVV10 are single points on those, with all lengths scaled to each one's own lattice. The face is an ideal one, in a small cell with no other defect, and energies are electronic unless they say otherwise. The slab is Al48Cu20, 11.9 Å thick with its lowest 24 atoms held, in a cell of 0.73 nm² by 25.7 Å. Its k-mesh is 3×3 for structures and 4×4 shifted for energies, which are extrapolated from a Gaussian smearing of 0.2 eV, and have a dipole correction. The slab's runs have no spin, and each state was tested for a magnet from one start in rev-vdW-DF2. Against rev-vdW-DF2's, lengths are +1.1% in RPBE, +0.4% in BEEF-vdW, -1.1% in r²SCAN+rVV10. The guest is counted from solid Pd, and the atom that it replaces from solid Al, which needn't be in equilibrium with this compound.", "search": "One Al atom was replaced in each of 3 of its planes. At each site, PET-MAD relaxed 32 starts up to 1.5 Å off the site, and DFT the lowest one or two that stayed within 2.4 Å of it and left the other atoms on theirs. Any structure in which whole planes of the film had slid was set aside, even if lower, since these values are for the unfaulted film. The guest may be lower between the atoms, on top of the face, or where a neighbour has filled the site, none of which is sought here, and nor is any barrier.", "known_errors": ["Our check against measurements, mostly quoted ones, had only lone atoms in pure metals, with no halogen and only two on a lattice site. It added the interstitials' zero-point energies. For the deepest H's energy against the enthalpy of solution in the bulk, in 14 cases (H), rev-vdW-DF2 was off by a mean 0.11 eV (24% of their mean size), and by 21% in the changes between them, which met our mark. The first figure is 42% in RPBE, 52% in BEEF-vdW and 23% in r²SCAN+rVV10. For the face's state against the deepest, beside the enthalpy of segregation, in 15 cases (C, S, Si and H), rev-vdW-DF2 was off by a mean 0.29 eV (23% of their mean size), and by 56% in the changes between them, which missed our mark. The first figure is 25% in RPBE, 25% in BEEF-vdW and 30% in r²SCAN+rVV10. Those on a lattice site were off by 0.70 eV (50%) and 0.75 eV (79%), against measurements that we had marked beforehand as weak.", "In random samples, the differences between a case's states and tops moved by a mean 0.01 eV (1% of their mean size) and at most 0.10 eV, in 174 cases, with two more k-points each way in rev-vdW-DF2. Lone atoms' formation energies then moved by a mean 0.01 eV (1% of their mean size) and at most 0.14 eV, in 171 cases. The Bader charges' grid wasn't tested.", "Our DFT code, a second code with its own datasets, differed on the energies between states and tops by a mean 0.02 eV (1% of their mean size) and at most 0.14 eV, in 122 cases, and in r²SCAN+rVV10 by a mean 0.02 eV (1% of their mean size) and at most 0.15 eV, in 122 cases. It didn't repeat the formation energies.", "On lattice sites, a larger slab moved those differences in rev-vdW-DF2 by a mean 0.11 eV (13% of their mean size) and at most 0.53 eV, in 18 cases, and the formation energies by a mean 0.09 eV (5% of their mean size) and at most 0.59 eV, in 20 cases.", "Between the atoms, a larger slab moved those differences in rev-vdW-DF2 by a mean 0.08 eV (4% of their mean size) and at most 0.37 eV, in 9 cases, and the formation energies by a mean 0.05 eV (4% of their mean size) and at most 0.20 eV, in 9 cases.", "With three times the starts, on the same potential, 1 of 119 states and 1 of 15 tops were new or over 0.05 eV lower."], "sites": [{"site_under_the_outermost_atoms_Å": 0.0, "the_guest_lies": "beside or over the vacancy, rather than in it", "formation_energy_eV": {"rev-vdW-DF2": -0.74, "RPBE": -0.87, "BEEF-vdW": -0.86, "r²SCAN+rVV10": -0.81, "range": "0.13 eV, 16% of their mean size", "signs": "agree"}, "energy_over_that_at_4.7_Å_eV": {"rev-vdW-DF2": 0.06, "RPBE": -0.06, "BEEF-vdW": -0.06, "r²SCAN+rVV10": 0.0, "range": "0.12 eV, of values near zero", "signs": "differ"}, "in_rev-vdW-DF2": {"move_off_the_site_Å": 0.86, "height_over_the_clean_face's_outermost_atoms_Å": -0.38, "nearest_neighbours_Å": {"Al": [2.49, 2.49, 2.52, 2.69, 2.73], "Cu": [2.71, 2.8]}, "bader_charge_e": -1.65, "largest_move_of_a_film_atom_Å": 0.61, "it_and_its_neighbours_Å": "Pd 0.00 0.00 -0.38; Al 2.39 -0.05 0.29; Al 0.58 1.30 -2.42; Al 0.56 -1.50 -2.32; Al 0.63 2.56 0.16; Cu -1.59 2.12 -0.93; Al -2.14 -0.09 -2.07; Cu -1.54 -2.28 -0.86"}}, {"site_under_the_outermost_atoms_Å": 2.3, "the_guest_lies": "in the site", "formation_energy_eV": {"rev-vdW-DF2": -0.82, "RPBE": -0.82, "BEEF-vdW": -0.8, "r²SCAN+rVV10": -0.82, "range": "0.02 eV, 2% of their mean size", "signs": "agree"}, "energy_over_that_at_4.7_Å_eV": {"rev-vdW-DF2": -0.02, "RPBE": -0.01, "BEEF-vdW": 0.01, "r²SCAN+rVV10": -0.01, "range": "0.03 eV, of values near zero", "signs": "too near zero to tell"}, "in_rev-vdW-DF2": {"move_off_the_site_Å": 0.34, "height_over_the_clean_face's_outermost_atoms_Å": -2.51, "nearest_neighbours_Å": {"Al": [2.51, 2.7, 2.76, 2.76, 2.78, 2.99, 3.0], "Cu": [2.65, 2.65, 2.84, 2.85]}, "bader_charge_e": -1.33, "largest_move_of_a_film_atom_Å": 0.37, "it_and_its_neighbours_Å": "Pd 0.00 0.00 -2.51; Al 2.50 0.00 -2.27; Cu -1.04 -2.23 -3.50; Cu -1.04 2.23 -3.49; Al -1.72 0.00 -4.59; Al 1.08 -1.35 -4.66; Al 1.08 1.36 -4.65; Al -1.58 0.00 -0.23; Cu -1.01 -2.21 -1.04; Cu -1.01 2.22 -1.03; Al 1.06 1.29 -0.03; Al 1.06 -1.31 -0.02"}}, {"site_under_the_outermost_atoms_Å": 4.7, "the_guest_lies": "in the site", "formation_energy_eV": {"rev-vdW-DF2": -0.8, "RPBE": -0.82, "BEEF-vdW": -0.8, "r²SCAN+rVV10": -0.81, "range": "0.02 eV, 2% of their mean size", "signs": "agree"}, "in_rev-vdW-DF2": {"move_off_the_site_Å": 0.25, "height_over_the_clean_face's_outermost_atoms_Å": -4.69, "nearest_neighbours_Å": {"Al": [2.52, 2.81, 2.83, 2.91, 2.91, 2.95, 2.95], "Cu": [2.71, 2.71, 2.71, 2.71]}, "bader_charge_e": -1.15, "largest_move_of_a_film_atom_Å": 0.19, "it_and_its_neighbours_Å": "Pd 0.00 0.00 -4.69; Al -2.52 0.00 -4.71; Cu 1.01 2.21 -3.48; Cu 1.01 -2.21 -3.48; Cu 1.01 2.21 -5.90; Cu 1.01 -2.21 -5.90; Al 1.70 0.00 -2.45; Al 1.68 0.00 -6.97; Al -1.11 -1.33 -2.36; Al -1.11 1.33 -2.36; Al -1.10 -1.35 -7.07; Al -1.10 1.35 -7.08"}}], "run_times": ["rev-vdW-DF2 single points on a crystal at several volumes in VASP, 3 runs (1 to 6 atoms): 364 to 532 s each on 16 vCPUs (AMD EPYC).", "RPBE single points on a crystal at several volumes in VASP, 3 runs (1 to 6 atoms): 19 to 125 s each on 16 vCPUs (AMD EPYC).", "BEEF-vdW single points on a crystal at several volumes in VASP, 3 runs (1 to 6 atoms): 225 to 625 s each on 16 vCPUs (AMD EPYC, Intel Xeon).", "r²SCAN+rVV10 single points on a crystal at several volumes in VASP, 3 runs (1 to 6 atoms): 84 to 693 s each on 16 vCPUs (AMD EPYC).", "a search with the learned potential PET-MAD, 4 runs (68 atoms): 65 to 79 s each on 16 vCPUs (AMD EPYC, Intel Xeon).", "rev-vdW-DF2 relaxation of a slab in VASP, with the learned potential PET-MAD choosing the steps, 6 runs (68 atoms): 514 to 956 s each on 16 vCPUs (AMD EPYC, Intel Xeon).", "rev-vdW-DF2 single point on a slab in VASP, with Bader's charges by critic2, 4 runs (68 atoms): 355 to 669 s each on 16 vCPUs (AMD EPYC).", "RPBE, BEEF-vdW and r²SCAN+rVV10 single points on a slab in VASP, 4 runs (68 atoms): 1,628 to 2,288 s each on 16 vCPUs (AMD EPYC, Intel Xeon).", "rev-vdW-DF2 test for spin in VASP, 4 runs (68 atoms): 1,447 to 9,507 s each on 16 vCPUs (AMD EPYC, Intel Xeon)."]}